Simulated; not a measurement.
{"formula": "BaLaAg2Sb2", "space_group": "P-3m1", "property": "orbital make-up of the electronic states", "method": {"name": "r²SCAN+rVV10, with Löwdin's projections of the states", "program": "our DFT code", "known_error": "In our tests on 61 crystals, our DFT code and VASP agreed within 0.05 eV on a centre and 1 point on a share nine times in ten, but another choice of orbitals often changes a share by 10 to 60% of itself, and typically moves a centre by 0.1 eV, or by 0.3 for an early metal's d and 0.7 for a metal's p."}, "notes": ["Our DFT code projects the states on free atoms' orbitals, made orthogonal by Löwdin's method, and our own script averages over energy, so counts and shares are approximate.", "A shell's centre is the mean energy of the middle 80% of its filled states, over all its element's atoms, and its marks are the means around their 10% and 90% points. Its count includes its share of the bonds, so a formally empty shell has one too.", "Energies are from the Fermi level, and states are counted down to −12 eV, or −17 for Ba 5p, La 5d, Sb 5s and Sb 5p. A shell may have gaps between its marks, so its centre is a mean and needn't be a level. Weight in a distant band can pull a mark far out, and the centre too.", "Densities of states are of both spins, and are converged to about 5%, except beside narrow peaks and in dips. Those at the Fermi level are averaged over about 0.1 eV, so beside a steep edge they take in its tail.", "The rest of the states lies in shells that aren't named, such as most elements' outer s, or in no orbital, as between the atoms. Most metals' empty p shells aren't projected on, so their neighbours' counts and shares take in part of that weight.", "The empty d shell of Ba is projected on for the shares, and not for the counts.", "The d shells of Ba and La are wide enough to take in part of the neighbours' states, so their weight in the filled states and at the Fermi level can be too high.", "The f shell of La is empty in the free atom, so its count is mixed in from other states, and its weight in the filled states and at the Fermi level depends much on the projection.", "These states are calculated without spin–orbit coupling, which would split Ba 5p and Sb 5p."], "values": {"filled_shells": {"Ba 5p": {"electrons_per_atom": 6.0, "centre_eV": -14.44, "lower_mark_eV": -14.6, "upper_mark_eV": -14.1}, "La 5d": {"electrons_per_atom": 2.3, "centre_eV": -2.59, "lower_mark_eV": null, "upper_mark_eV": -0.2}, "La 4f": {"electrons_per_atom": 0.2, "centre_eV": -2.3, "lower_mark_eV": -6.0, "upper_mark_eV": -0.2}, "Ag 4d": {"electrons_per_atom": 9.8, "centre_eV": -5.69, "lower_mark_eV": -6.2, "upper_mark_eV": -4.8}, "Sb 5s": {"electrons_per_atom": 1.6, "centre_eV": -10.03, "lower_mark_eV": -10.4, "upper_mark_eV": -6.8}, "Sb 5p": {"electrons_per_atom": 4.2, "centre_eV": -2.94, "lower_mark_eV": -5.8, "upper_mark_eV": -1.7}}, "states_at_the_fermi_level_per_eV_per_atom": 0.49, "mean_states_per_eV_per_atom_in_ranges_from_the_fermi_level": {"−1.5 to 0 eV": 0.16, "−0.3 to 0 eV": 0.36, "0 to 0.3 eV": 0.75, "0 to 1.5 eV": 0.82}, "shares_at_the_fermi_level_percent": {"La 5d": 51, "Ba 5d": 20, "Sb 5p": 9, "La 4f": 4, "Ag 4d": 2, "the rest": 13}, "states_at_the_fermi_level_per_eV_per_atom_of_its_element": {"Ba 5d": 0.59, "La 5d": 1.48, "La 4f": 0.13, "Ag 4d": 0.035, "Sb 5s": 0.005, "Sb 5p": 0.13}}, "structure": {"cell": {"a": 4.753, "c": 8.871}, "sites": [["Ba", "1a", 0, 0, 0], ["La", "1b", 0, 0, 0.5], ["Ag", "2d", "1/3", "2/3", 0.2913], ["Sb", "2d", "1/3", "2/3", 0.7384]], "relaxed_in": "r²SCAN+rVV10", "starting_structure": "a calculated one from the Alexandria database"}, "ground_state": {"method": "r²SCAN+rVV10", "program": "our DFT code", "energy_above_hull_meV_per_atom": 85, "magnetic_order": "none"}, "notes_on_the_results": {"notes": ["Part of La 5d lies far down, among the s bands, which pull its lower mark down to −7.5 eV, so that isn't given as a value.", "Within 1.5 eV of the Fermi level the density of states, per eV and atom and averaged over about 0.1 eV, is highest (4.31) at the upper end of that range. Within 1.5 eV of the Fermi level it is lowest (0.028) at −0.75 eV."]}, "run_times": {"this_property": ["Our DFT code, r²SCAN+rVV10 single point with density of states, 2 runs (6 atoms, 324 k-points, 2,048-point k-mesh for the density of states): 16 to 18 s each on 16 vCPUs (AMD EPYC).", "Of these, the runs added for the analysis of the shells (methods run: r²SCAN+rVV10) used 4.3 vCPU-minutes.", "Of these, the runs added for the analysis of the Fermi level (methods run: r²SCAN+rVV10) used 4.8 vCPU-minutes.", "A calculation may also rest on runs that weren't added for it."]}}